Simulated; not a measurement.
{"fragment": "COOH", "formula": "CHO2", "covered_by": "O*, 10 in the cell, or 9.8 a nm²", "face": "Ru(0001)", "about": "Part of a network of reactions for the thermal atomic layer deposition of Ru on itself. The slab was cut from the crystal at rev-vdW-DF2's lattice (a = 2.711, c = 4.276 Å), and is 6.4 Å thick, with its lowest 50% of atoms held. In rev-vdW-DF2's tests of this slab with Cl, CO and an adatom, a finer k-mesh than the energies' moved an energy of adsorption by up to 0.01 eV (0.5%), a wider cell (where the site was the same) by 0.01 eV (0.6%), and more held layers by 0.07 eV (3.3%), where the percentages are of those energies' mean size.", "method": "Plane-wave PAW DFT in our DFT code. rev-vdW-DF2 made the structures and vibrations, from starts that learned potentials proposed, and r²SCAN+rVV10, optB88-vdW and RPBE are single points on those structures. optB88-vdW is close kin to rev-vdW-DF2, so their agreement shows little. RPBE has no dispersion, so it binds large fragments too weakly, to the slab and to each other. A star marks what is adsorbed. Energies are electronic, with no zero-point energy unless they say so. PET-MAD ran with D3 dispersion. The slab is Ru64, with its lowest 32 atoms held, in a cell of 1.02 nm² by 22.5 Å, with a dipole correction. Its k-mesh is 2×2 shifted for structures and 3×3 shifted for energies, which are extrapolated from a Gaussian smearing of 0.2 eV. Each energy had a search for lower electronic states. rev-vdW-DF2's also tested for a magnet, and the other methods have spin only where it found one. In a bond or a structure the slab's atoms are marked (s) and the layer's (l), and z is from the slab's highest atom under the layer alone. Atoms count as bonded within 1.22 times the sum of their covalent radii plus 0.1 Å, and hollows of different stacking aren't told apart. Wavenumbers are with the slab held still, so by the reduced mass the stretch of a bond to one of its atoms is too low, by up to about half where that atom is much the lighter. The layer is held still too, so the stretch of a heavy atom's bond to one of its light atoms can be several times too low. The layer's copies are spectators, and whatever the equation names is added to them. Every structure has that same count, which stay whole on the slab but are arranged anew, and its energy is taken against the layer alone, as its own search arranged it, which needn't be the lowest way. What is added can squeeze the spectators into the rest of a small cell, which can cost more than on a wide face at this coverage. Only a metal atom that is added, bare or in a complex, may bond to spectators, and not if one of its ligands is their like. Any other bond to one counts as another species, and so as another step. Whether such a layer would form, or last at a process's temperature, isn't tested here.", "the_layer_alone_in_rev-vdW-DF2": {"copies_by_their_bonds": {"O to 3 Ru": 10}}, "known_errors": ["Against 9 binding energies of H, O and small molecules on Ru, Rh and Ir, derived from measurements, the mean absolute error was 0.33 eV (29% of the mean size) in rev-vdW-DF2, 0.49 (43%) in r²SCAN+rVV10, 0.33 (29%) in optB88-vdW and 0.29 (25%) in RPBE. In rev-vdW-DF2, all of them were too strong. RPBE's error is mostly that of NH₃ and two alkanes, which it binds too weakly or not at all. In rev-vdW-DF2, 7 differences between them of over 0.2 eV (0.61 on average) were 25% off, and 100% had the right sign. So rev-vdW-DF2 missed our pass mark (0.2 eV and 25%, with differences under 50% off and 85% right in sign). Trends between faces are barely tested. No measured case had a halogen, a precursor or a large ligand, or was on Mo or a compound.", "That check is of clean faces. Among spectators only two values were checked, water's binding among O on Ru and CO's barrier to burning among O on Rh (with 0.44 of a layer, against the measured 0.5), and the mean absolute error was 0.18 eV (20% of the mean size) in rev-vdW-DF2, 0.33 (37%) in r²SCAN+rVV10, 0.18 (21%) in optB88-vdW and 0.27 (30%) in RPBE. These are too few for a pass.", "A lower arrangement may exist. A fragment that is no step's reactant has seldom had such a start.", "Of 161 random states and tops on covered faces, a search twice as long from another seed found one lower by over 0.1 eV for 29 (18%), by 1.12 eV at most, and only a higher one for 25. It found one for 1 of the 2 that had none.", "In 14 random cases with no spin in the narrower cells, VASP's r²SCAN+rVV10 gave the saddles' heights over their two ends within 0.008 eV of this program's on average (1.0% of their mean size), and 0.04 eV at worst."], "search": "The learned potential PET-MAD relaxed 72 starts, and then 32 changes to the lowest. Some were set aside, as it bonded to a spectator (22 starts); it broke up (1 start). Another learned potential relaxed the lowest again. DFT relaxed 5 of the proposed structures.", "reaction": "2 H2O(g) + CH4(g) → COOH* + 3.5 H2(g)", "its_energy_eV": {"covered": {"rev-vdW-DF2": 1.42, "r²SCAN+rVV10": 1.52, "optB88-vdW": 1.37, "RPBE": 2.39, "range": "1.02 eV, 61% of their mean size (0.15 eV without RPBE)", "signs": "agree"}, "clean": {"rev-vdW-DF2": 1.01, "r²SCAN+rVV10": 1.11, "optB88-vdW": 0.96, "RPBE": 1.88}}, "rise_from_the_clean_face_eV": {"rev-vdW-DF2": 0.41, "r²SCAN+rVV10": 0.42, "optB88-vdW": 0.41, "RPBE": 0.52, "range": "0.11 eV, 25% of their mean size (0.01 eV without RPBE)", "signs": "agree"}, "in_rev-vdW-DF2": {"bonded": "O to 1 Ru; C to 1 Ru", "bonded_on_the_clean_face": "O to 1 Ru; C to 1 Ru", "bonds_to_the_slab_Å": {"O1–Ru(s)": [2.13], "C2–Ru(s)": [2.05]}, "own_bonds_Å": {"O1–C2": 1.27, "C2–O3": 1.32, "O3–H4": 0.98}, "bader_charge_e": -0.28, "bader_charges_e": {"O1": -1.08, "C2": 1.28, "O3": -1.06, "H4": 0.58}, "work_function_eV": {"the_layer_alone": 6.38, "with_it": 5.77}, "wavenumbers_cm-1": "57 145 177 278 363 437 635 679 1111 1304 1429 3507", "to_the_nearest_spectators_Å": ["C2–O(l) 2.72", "O1–O(l) 3.34", "O1–O(l) 3.42"], "structure_Å": "O1 0.00 0.00 1.93; C2 0.75 -1.02 1.85; O3 1.30 -1.50 2.96; H4 1.02 -0.94 3.72; Ru(s) -0.29 0.24 -0.16; Ru(s) 1.01 -1.99 0.06; O(l) 1.05 -3.64 1.19; O(l) -3.01 -1.25 1.16; O(l) -0.38 3.31 1.15"}, "run_times": ["a search for a fragment's layers with the learned potential PET-MAD (82 atoms): 707 s on 16 vCPUs (AMD EPYC).", "anneals by molecular dynamics, and relaxations with a learned potential, and not DFT (74 atoms): 107 s on one shared H100.", "relaxations with a learned potential, and not DFT, 2 runs (74 to 78 atoms): 1 s each on one shared H100.", "rev-vdW-DF2 relaxation of a slab in our DFT code, 9 runs (74 to 78 atoms): 36 to 107 s each on 16 vCPUs (AMD EPYC).", "rev-vdW-DF2 single point on a slab in our DFT code, with a search for lower electronic states, 3 runs (74 to 78 atoms): 18 to 403 s each on 16 vCPUs (AMD EPYC, Intel Xeon).", "a search for a fragment's poses with the learned potential PET-MAD (68 atoms): 152 s on 16 vCPUs (AMD EPYC).", "a search for a fragment's poses among spectators with the learned potential PET-MAD (78 atoms): 187 s on 16 vCPUs (AMD EPYC).", "r²SCAN+rVV10 single point on a slab in our DFT code, with a search for lower electronic states, 2 runs (74 to 78 atoms): 125 to 197 s each on 16 vCPUs (AMD EPYC, Intel Xeon).", "optB88-vdW single point on a slab in our DFT code, with a search for lower electronic states, 2 runs (74 to 78 atoms): 38 to 40 s each on 16 vCPUs (AMD EPYC).", "RPBE single point on a slab in our DFT code, with a search for lower electronic states, 2 runs (74 to 78 atoms): 33 to 147 s each on 16 vCPUs (AMD EPYC, Intel Xeon).", "rev-vdW-DF2 force constants of an adsorbate by finite differences in our DFT code (78 atoms): 461 s on 16 vCPUs (AMD EPYC)."]}